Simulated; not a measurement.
{"molecule": "OsCl3", "what": "How osmium trichloride ionises, takes up an electron and breaks into ions, in the gas", "formula": "Cl3Os", "about": "Each species is calculated as one molecule in vacuum, in its lowest form found. Molecules are chosen to fill series, and some have never been made.", "series": ["The ions of MCl3, in the gas", "The ions of OsX3, in the gas", "The ions of OsClₙ, in the gas", "Ions by the loss of Cl from MCl3, in the gas", "Ions by the loss of X from OsX3, in the gas", "Ions by the loss of Cl from OsClₙ, in the gas"], "method": {"program": "PySCF 2.15.1, with density fitting. Our own code converges most of its orbitals, by direct minimisation, moves the atoms, and does some of its sums in a faster order.", "structures": "Relaxed in ωB97X-D3(BJ) and def2-TZVP (def2-SVP on C and H past 12 atoms), with core potentials beyond Kr, and with diffuse s and p functions for an anion. Differences of its forces gave the harmonic vibrations. Hirshfeld's charges and spins rest on spherical, spin-restricted Hartree–Fock atoms in their ground configurations, with fractional fillings.", "search": "A neutral's shapes, conformers and spins were searched with the learned potential OrbMol-v2, and then with DFT. Each ion was relaxed in its likely spins, first in def2-SVP, from the neutral's structure, from forms that the potential proposed and, with up to 8 atoms, from stretched and bent ones. It's the lowest form that any start reached, even if its bonds changed. Other isomers weren't searched for, and may lie lower.", "energies": "Differences of single points on those structures, with all electrons and scalar relativity (X2C), in x2c-TZVPPall with diffuse s, p and d functions (on H, x2c-TZVPall with a diffuse s). Each electronic state is the lowest found in ωB97X-D3(BJ), and the other methods start from it. Open shells are unrestricted, and so is a singlet where that was found to lower it. The main method is ωB97M-V, whose VV10 term is added after convergence, and B2GP-PLYP is a double hybrid. Each species has the spin that is lowest in ωB97M-V, unless all three other functionals put another lower. PBE0, and r²SCAN more so, tend to spread a hole or an extra electron too widely, which makes such ions too stable. An anion counts only if it holds its electron, in ωB97M-V and at its own structure, since the energy of one that doesn't depends on the basis.", "CCSD(T)": "On BHandHLYP's determinant of the same state, in x2c-QZVPPall with diffuse s to f functions (on H, x2c-TZVPPall with diffuse s and p). The empty orbitals are cut to the natural ones with fillings over about 10⁻⁴, and MP2 adds the rest. The valence is correlated, with the outer core of groups 1 to 12 and the filled d shell of groups 13 and 14. It isn't extrapolated to a complete basis.", "shared_terms": "Every method's value includes the same spin–orbit shift, from two-component X2C with Boettger's screening, in a split-valence basis, with 30% exact and 70% non-collinear Slater exchange, whose spin part is scaled where a transition metal's spin would otherwise change. In tests that scaling itself lowered a state by up to 0.14 eV (2% of an ionisation energy), and which states had it isn't recorded. The shift can also miss much of a degenerate level's lowering, which matters most in small radicals of heavy metals. Adiabatic values and thresholds are for 0 K, with the same unscaled zero-point energies. Vertical ones have none. An affinity is positive where the anion lies below the neutral."}, "checks_against_measurements": ["On 24 measured vertical ionisation energies of transition metals' compounds (d⁰ and d¹⁰ halides and oxides, metallocenes and two carbonyls), ωB97M-V is off by a mean of 0.22 eV (2.3%), which passes the limit of 5% that was set beforehand, as do its trends. It had no case like this one, so this counts as unchecked.", "On 23 measured adiabatic ionisation energies of transition metals' compounds (small oxides, carbonyls, Cp compounds and three monofluorides), ωB97M-V is off by a mean of 0.22 eV (2.9%), which passes the limit of 5% that was set beforehand, as do its trends. It had no case like this one, so this counts as unchecked.", "On 36 measured adiabatic electron affinities of transition metals' compounds (mostly oxides and carbonyls, with only two halides), ωB97M-V is off by a mean of 0.20 eV (9.8%), which passes the limit of 12% that was set beforehand, as do its trends. It had no case like this one, so this counts as unchecked.", "On 14 measured vertical detachment energies (two thirds of them of metal halides' closed-shell anions), ωB97M-V is off by a mean of 0.13 eV (2.7%), but that is too few to judge. It gave no value for 1 more. Its mean signed error is -2.0%, and its largest is 0.22 eV. Its differences between related molecules are 17% off, and 5 of the 5 that are clearly not zero have the right sign. The other methods' mean errors are PBE0-D3(BJ) 11.1% on 14, r²SCAN-D4 15.0% on 14, B2GP-PLYP-D3(BJ) 5.4% on 14, CCSD(T) 1.2% on 14.", "On 16 measured thresholds of dissociative ionisation (of halomethanes, three hydrides and three carbonyls), ωB97M-V is off by a mean of 0.25 eV (2.1%), which passes the limit of 3% that was set beforehand, as do its trends. It had no case like this one, so this counts as unchecked.", "Vertical affinities and the other thresholds have no check of their own."], "check_of_the_search": "120 of these molecules, of up to 25 atoms, were drawn at random and calculated again from other starts, with twice the search. Of 63 main-group ones, 59 kept their ionisation energies and adiabatic affinity within 0.05 eV (about 0.5% of an ionisation energy), and in 1 a value changed by over 0.2 eV or only one search found the ion. Of 57 with a transition metal, 54 kept their ionisation energies and adiabatic affinity within 0.05 eV (about 0.5% of an ionisation energy), and in none a value changed by over 0.2 eV or only one search found the ion.", "check_in_a_second_code": "Psi4 1.11 repeated ωB97M-V's single points for 56 small molecules drawn at random, from its own first guess and with no search for the electronic state. Of 99 adiabatic ionisation energies and affinities, 88 agree within 0.02 eV (about 0.2% of an ionisation energy, or 1% of an affinity), and 9 differ by over 0.1 eV. In 8 of those Psi4's total energies are the higher, as they would be if it stopped in a higher state. The median difference is 0.3 meV. ", "doubts": ["Some of these results are doubtful; see the notes after them."], "ionisation": {"vertical_ionisation_energy": {"eV": {"ωB97M-V": 9.47, "PBE0-D3(BJ)": 9.2, "r²SCAN-D4": 9.1, "B2GP-PLYP-D3(BJ)": 9.26, "CCSD(T)": 9.32}, "agreement": "They agree on its sign, and span 0.37 eV (4% of ωB97M-V's).", "of_which_eV": {"spin–orbit": 0.0}}, "adiabatic_ionisation_energy": {"eV": {"ωB97M-V": 8.92, "PBE0-D3(BJ)": 8.74, "r²SCAN-D4": 8.57, "B2GP-PLYP-D3(BJ)": 8.64, "CCSD(T)": 8.83}, "agreement": "They agree on its sign, and span 0.35 eV (4% of ωB97M-V's).", "of_which_eV": {"zero-point": 0.02, "spin–orbit": -0.01}}, "the_ion's_relaxation_from_the_neutral's_structure_in_ωB97M-V_eV": -0.56, "the_orbital_that_is_emptied_in_ωB97M-V": {"percent_on": {"Os 5d": 80, "Os 6s": 18}, "rms_radius_Å": 1.2, "without_that_electron_it_is_a": "quintet"}}, "attachment": {"vertical_electron_affinity": {"eV": {"ωB97M-V": 2.65, "PBE0-D3(BJ)": 2.55, "r²SCAN-D4": 2.42, "B2GP-PLYP-D3(BJ)": 2.54, "CCSD(T)": 2.65}, "agreement": "They agree on its sign, and span 0.23 eV (9% of ωB97M-V's).", "of_which_eV": {"spin–orbit": 0.03}}, "adiabatic_electron_affinity": {"eV": {"ωB97M-V": 3.09, "PBE0-D3(BJ)": 2.86, "r²SCAN-D4": 2.68, "B2GP-PLYP-D3(BJ)": 2.89, "CCSD(T)": 3.05}, "agreement": "They agree on its sign, and span 0.41 eV (13% of ωB97M-V's).", "of_which_eV": {"zero-point": 0.03, "spin–orbit": -0.04}}, "anion's_vertical_detachment_energy": {"eV": {"ωB97M-V": 3.2, "PBE0-D3(BJ)": 3.02, "r²SCAN-D4": 2.79, "B2GP-PLYP-D3(BJ)": 3.04, "CCSD(T)": 3.14}, "agreement": "They agree on its sign, and span 0.41 eV (13% of ωB97M-V's).", "of_which_eV": {"spin–orbit": -0.66}}, "the_ion's_relaxation_from_the_neutral's_structure_in_ωB97M-V_eV": -0.47, "the_extra_electron's_orbital_in_the_relaxed_anion_in_ωB97M-V": {"percent_on": {"Os 5d": 55, "Cl 3p": 41}, "rms_radius_Å": 1.9, "without_that_electron_it_is_a": "quartet"}}, "breaking": {"a_threshold_is": "The least energy that an electron has to bring, for two parts at rest in their lowest forms. An ion can appear later than that, since no barrier or rate of breaking is calculated, and attachment happens only at the molecule's resonances, which aren't calculated either. A negative threshold means that the step gives out energy. To break a bond into neutrals or an ion pair, an electron usually has to excite the molecule first, which can take several eV more than the energy given. Only the breaks that are listed were calculated, and another, such as one within a ligand or the loss of H2 or HX, may need less.", "breaks": [{"parts": [{"species": "OsCl2", "name": "osmium dichloride", "spins": {"OsCl2": "quintet"}, "notes": ["Its ions weren't calculated here."]}, {"species": "Cl", "name": "chlorine atom", "spins": {"Cl": "doublet", "Cl⁺": "triplet", "Cl⁻": "singlet"}, "in_ωB97M-V_eV": {"adiabatic ionisation energy": 12.99, "adiabatic electron affinity": 3.59}}], "thresholds": [{"bond dissociation energy at 0 K": "OsCl3 → OsCl2 + Cl", "eV": {"ωB97M-V": 2.94, "PBE0-D3(BJ)": 3.25, "r²SCAN-D4": 3.67, "B2GP-PLYP-D3(BJ)": 3.12, "CCSD(T)": 2.97}, "agreement": "They agree on its sign, and span 0.73 eV (25% of ωB97M-V's).", "of_which_eV": {"zero-point": -0.03, "spin–orbit": 0.05}}, {"dissociative ionisation": "e⁻ + OsCl3 → OsCl2 + Cl⁺ + 2 e⁻", "eV": {"ωB97M-V": 15.93, "PBE0-D3(BJ)": 16.22, "r²SCAN-D4": 16.7, "B2GP-PLYP-D3(BJ)": 16.01, "CCSD(T)": 15.88}, "agreement": "They agree on its sign, and span 0.82 eV (5% of ωB97M-V's).", "of_which_eV": {"zero-point": -0.03, "spin–orbit": 0.07}, "dissociation_energy_of_OsCl3⁺_into_these_in_ωB97M-V_eV": 7.01}, {"dissociative attachment": "e⁻ + OsCl3 → OsCl2 + Cl⁻", "eV": {"ωB97M-V": -0.64, "PBE0-D3(BJ)": -0.27, "r²SCAN-D4": 0.1, "B2GP-PLYP-D3(BJ)": -0.39, "CCSD(T)": -0.55}, "agreement": "They disagree on its sign, and span 0.74 eV (116% of ωB97M-V's).", "of_which_eV": {"zero-point": -0.03, "spin–orbit": 0.09}, "dissociation_energy_of_OsCl3⁻_into_these_in_ωB97M-V_eV": 2.44}]}], "notes": ["Some or all of the channels that give an ion of OsCl2 are missing here, and they may need much less than those given."]}, "structures": [{"species": "OsCl3", "spin": "quartet", "⟨S²⟩_in_ωB97M-V": 3.77, "spins_relaxed": ["doublet", "quartet", "sextet"], "electronic_energies_of_other_low_spins_over_this_one_eV": {"doublet": {"ωB97M-V": 0.55, "PBE0-D3(BJ)": 0.5, "r²SCAN-D4": 0.46, "B2GP-PLYP-D3(BJ)": 0.53}}, "starts_relaxed": {"by the learned potential": 54, "by DFT": 16}, "in_ωB97X-D3(BJ)": {"parts": [{"part": "Os", "count": 1, "Hirshfeld_charge_e": 0.32, "Hirshfeld_spin": 2.29}, {"part": "Cl", "count": 2, "distances_Å": {"Os–Cl": 2.216}, "Hirshfeld_charge_e": -0.13, "Hirshfeld_spin": 0.23}, {"part": "Cl", "count": 1, "distances_Å": {"Os–Cl": 2.166}, "Hirshfeld_charge_e": -0.05, "Hirshfeld_spin": 0.24}], "angles_degrees": {"Cl–Os–Cl": [105, 106, 149]}, "zero_point_energy_eV": 0.094, "harmonic_wavenumbers_cm⁻¹": "52 97 101 406 415 442", "atoms_Å": "Os 0.000 0.000 0.000; Cl 1.101 -1.908 0.243; Cl -1.915 1.112 0.082; Cl 1.490 1.455 -0.597"}}, {"species": "OsCl3⁺", "spin": "triplet", "⟨S²⟩_in_ωB97M-V": 2.01, "spins_relaxed": ["singlet", "triplet", "quintet"], "electronic_energies_of_other_low_spins_over_this_one_eV": {"singlet": {"ωB97M-V": 0.36, "PBE0-D3(BJ)": 0.33, "r²SCAN-D4": 0.26, "B2GP-PLYP-D3(BJ)": 0.36, "note": "This is a mixture of spins (⟨S²⟩ is 1.02 in ωB97M-V), so the pure singlet's gap may differ much. It's probably about twice as large."}, "quintet": {"ωB97M-V": 0.52, "PBE0-D3(BJ)": 0.43, "r²SCAN-D4": 0.52, "B2GP-PLYP-D3(BJ)": 0.59}}, "starts_relaxed": {"by the learned potential": 54, "by DFT": 22}, "in_ωB97X-D3(BJ)": {"parts": [{"part": "Os", "count": 1, "Hirshfeld_charge_e": 0.49, "Hirshfeld_spin": 1.5}, {"part": "Cl", "count": 3, "distances_Å": {"Os–Cl": 2.111}, "Hirshfeld_charge_e": 0.17, "Hirshfeld_spin": 0.17}], "angles_degrees": {"Cl–Os–Cl": [120]}, "zero_point_energy_eV": 0.114, "harmonic_wavenumbers_cm⁻¹": "80 123 123 485 511 511", "atoms_Å": "Os 0.000 0.000 0.000; Cl 0.617 -1.890 0.708; Cl -2.038 0.544 0.080; Cl 1.421 1.346 -0.790"}}, {"species": "OsCl3⁻", "spin": "quintet", "⟨S²⟩_in_ωB97M-V": 6.02, "spins_relaxed": ["singlet", "triplet", "quintet"], "electronic_energies_of_other_low_spins_over_this_one_eV": {"triplet": {"ωB97M-V": 0.43, "PBE0-D3(BJ)": 0.39, "r²SCAN-D4": 0.29, "B2GP-PLYP-D3(BJ)": 0.37}}, "starts_relaxed": {"by the learned potential": 54, "by DFT": 22}, "in_ωB97X-D3(BJ)": {"parts": [{"part": "Os", "count": 1, "Hirshfeld_charge_e": 0.09, "Hirshfeld_spin": 3.24}, {"part": "Cl", "count": 3, "distances_Å": {"Os–Cl": 2.337}, "Hirshfeld_charge_e": -0.36, "Hirshfeld_spin": 0.25}], "angles_degrees": {"Cl–Os–Cl": [120]}, "zero_point_energy_eV": 0.066, "harmonic_wavenumbers_cm⁻¹": "30 33 86 302 303 316", "atoms_Å": "Os 0.000 0.000 0.000; Cl 0.637 -2.195 0.489; Cl -2.204 0.678 0.372; Cl 1.569 1.502 -0.859"}}], "notes_on_the_results": {"doubts": ["The spin–orbit shift, which is only rough for a transition metal's ions, is 0.66 eV for the anion's vertical detachment energy."]}, "run_times": ["search over shapes, conformers and spins, with the learned potential OrbMol-v2, 2 runs (3 to 4 atoms): 16 to 22 s each on 4 vCPUs (AMD EPYC).", "ωB97X-D3(BJ) relaxations of a neutral species, with its vibrations, and its single points in four functionals and with spin–orbit coupling, and its ions at that structure, its Hartree–Fock orbitals and its dipole in small fields, in PySCF, 2 runs (1 to 4 atoms): 20 to 1,995 s each on 4 vCPUs (AMD EPYC).", "CCSD(T) in a quadruple-zeta basis, in PySCF, 6 runs (4 atoms): 792 to 1,583 s each on 16 vCPUs (AMD EPYC, Intel Xeon).", "search over the ions' shapes, conformers and spins, with the learned potential OrbMol-v2 (4 atoms): 23 s on 4 vCPUs (AMD EPYC).", "ωB97X-D3(BJ) relaxations of a cation, with its vibrations, and its single points in four functionals and with spin–orbit coupling, in PySCF, 2 runs (1 to 4 atoms): 14 to 1,396 s each on 4 vCPUs (AMD EPYC).", "ωB97X-D3(BJ) relaxations of an anion, with its vibrations, and its single points in four functionals and with spin–orbit coupling, in PySCF, 2 runs (1 to 4 atoms): 13 to 2,551 s each on 4 vCPUs (AMD EPYC).", "ωB97X-D3(BJ) relaxations of a neutral species, with its vibrations, and its single points in four functionals and with spin–orbit coupling, in PySCF (3 atoms): 319 s on 4 vCPUs (Intel Xeon).", "CCSD(T) in a quadruple-zeta basis, in PySCF (3 atoms): 458 s on 8 vCPUs (Intel Xeon).", "CCSD(T) in a quadruple-zeta basis, in PySCF, 3 runs (1 atoms): 6 to 10 s each on 4 vCPUs (AMD EPYC)."]}